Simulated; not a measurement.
{"film": "amorphous In–Zn oxide (In:Zn = 5:1)", "defect": "one added H", "method": "Plane-wave PAW DFT in VASP 6.6.1, with the potentials In_d, Ga_d_GW, Zn, O and H, at 450 eV, in a periodic amorphous cell of about 72 metal atoms, made self-consistent at the one k-point (¼, ¼, ¼). Each run begins with a rough one in PBEsol, which in a charged cell gives a BRMIX warning, as it starts from neutral atoms. Every run is a single point at a structure that r²SCAN relaxed in our DFT code, in a cell that a learned potential had quenched. A defect's structure is a minimum from a search about one site. It needn't be the lowest there, nor its charge the stable one. The cell has one defect for about 100 O, and a uniform background cancels any charge. Its O are matched to the perfect film's by the least movement, which also names any vacant site, and a distance from the defect is from the nearest of that site and its H. r²SCAN and LAK are meta-GGAs, and HSE06 is a screened hybrid. A quadrupole coupling, as NMR sees it, is C_Q = eQV_zz/h, where V_zz is the largest principal value in size of the electric field gradient at the nucleus, with the atoms at rest and no spin. η is that tensor's asymmetry, from 0 to 1, and near 1 the sign of C_Q means little. Q is 2.85783 for ²H, −25.58 for ¹⁷O, 772 for ¹¹⁵In, 107 for ⁷¹Ga and 122 for ⁶⁷Zn, in mb (Pyykkö, Mol. Phys. 116, 1328, 2018), the last good to 8%. The cores are frozen, so their polarisation is left out. The atoms described are any H, any hydroxyl's O, the nearest metal to any H on metal and, where electrons are trapped, the nearby metal or pair of metals whose spheres gain most s electrons in r²SCAN. Beside an H, those must also match the metals that hold the electrons in our DFT code. If that leaves no O or no metal, the most changed one is added, which is that within 4 Å whose 1s level the defect moves most, up or down. In, Ga and Zn count as bonded to O within 2.65, 2.35 and 2.5 Å, and to H within 2.45, 2.2 and 2.25, and H to O within 1.3.", "film's_making": "The film is modelled by 7 cubic, periodic and stoichiometric cells of 174 atoms, with no surface and no hydrogen of their own. A learned potential cooled each from a melt, at 30 K/ps from 1,900 to 700 K, at no pressure. Most compositions were cooled more slowly, but those like this one then tend to crystallise. 1 more of this film's cells was dropped for beginning to crystallise. r²SCAN relaxed the cells to zero pressure, though a cube keeps a shear stress of about 1 GPa, and aged them: it put a vacancy (neutral, and +2) or a proton at each O, or a hydride beside each metal atom, relaxed, undid that and relaxed again, and kept any form that was over 0.04 eV lower with no O–O or metal–metal bond. A wider search can still find lower ones. A sputtered or ALD film isn't made so, and its structure may differ.", "known_errors": "Against PySCF's r²SCAN with all electrons in 11 small molecules, the gradients at In, Ga and Zn were on average 10 to 12% too small with the usual potentials, and 2 to 4% with semicore ones, which free the next s and p shells. With either they were about 4% too small at O, and 3% too large at H. In four cells of amorphous InGaZnO₄, semicore potentials raised In's by 10%, Ga's by 9% and Zn's by 4%. No value here is corrected for that. In five defects' cells with the usual potentials, a cutoff of 600 eV or four k-points moved an element's in r²SCAN by under 1% on average. No larger cell was tried, and no second code has repeated a film.", "lab_check": "Against seven measured couplings of Zn, Ga and O in crystalline oxides and hydroxides, r²SCAN's median miss was 20%, which misses our bar of 15%, LAK's 20% and HSE06's 18%. r²SCAN's were 20 to 26% too small at three Ga, 43% at the one Zn, and up to 17% too large at three O. With semicore potentials, which we tried afterwards, its median miss was 18%. We found none at In or H, or in a film.", "series": "Quadrupole couplings: added H atoms in amorphous In–Zn oxide (In:Zn = 5:1)", "cell": {"name": "cell 1, site 151", "atoms_with_no_defect": "In60 Zn12 O102", "side_Å": 13.3, "film's_density_g/cm³": 6.63}, "charge": "−1", "hydrogen_is": "a hydroxyl", "atoms_within_4_Å_of_the_defect_or_described_below,_by_their_numbers_in_this_cell,_xyz_in_Å": "H 174: 0.00 0.00 0.00; O 88: -0.09 0.68 -0.72; O 116: 0.46 -0.24 1.69; Zn 69: 0.28 1.67 1.26; O 98: 1.04 -1.91 -1.01; In 59: -2.17 0.21 -1.20; In 13: 1.85 -1.54 0.80; In 43: 1.59 -0.17 -1.99; O 151: -2.75 -0.39 0.94; O 170: -1.91 -1.89 -1.54; In 57: -1.40 -0.43 2.82; O 109: -1.43 1.72 2.27; O 84: 1.27 3.09 0.54; O 134: 3.29 0.25 -0.77; Zn 68: -2.44 -2.38 0.51; In 16: 0.21 3.32 -1.59; O 125: -2.98 2.12 -0.73; O 81: 0.47 -0.25 -3.70; In 5: -0.37 -3.36 -1.65; O 162: -1.94 0.71 -3.21", "about_this_form": ["A wider search in r²SCAN has since found a lower form at this site and charge.", "In r²SCAN this form's highest filled level lies over the conduction edge or within 0.3 eV of it, so in a larger cell the band may take its electrons.", "Its H is bonded as at charge +1, and metals nearby trap the two further electrons. Except in Ga-rich films with no In, such forms nearly always lie over their site's form at +1 in HSE06, even with the Fermi level at the conduction edge."], "nuclei": [{"nucleus": "²H of atom 174", "is": "a hydroxyl's H", "neighbours_(and_how_many_O_each_metal_has)": "nearest O at 0.991 and 1.77 Å; its O has In at 2.19 Å (6 O), Zn at 2.24 Å (4 O), In at 2.27 Å (6 O)", "C_Q_MHz": {"r²SCAN": 0.217, "LAK": 0.215, "HSE06": 0.219}, "η": {"r²SCAN": 0.05, "LAK": 0.06, "HSE06": 0.05}}, {"nucleus": "¹⁷O of atom 88", "is": "a hydroxyl's O", "neighbours_(and_how_many_O_each_metal_has)": "In at 2.19 Å (6 O), Zn at 2.24 Å (4 O), In at 2.27 Å (6 O); H at 0.991 Å", "from_the_defect_Å": 0.99, "in_the_perfect_film": "Zn at 2.04 Å (4 O), In at 2.21 Å (6 O), In at 2.21 Å (6 O), In at 2.24 Å (6 O)", "moved_from_there_Å": 0.56, "in_the_perfect_film_in_r²SCAN": {"C_Q_MHz": -2.74, "η": 0.87}, "C_Q_MHz": {"r²SCAN": -4.74, "LAK": -5.11, "HSE06": -4.69}, "η": {"r²SCAN": 0.64, "LAK": 0.58, "HSE06": 0.68}}, {"nucleus": "¹¹⁵In of atom 16", "is": "a metal with a share of the trapped electrons", "neighbours": "O at 2.13, 2.23 and 2.39 Å; nearest metal In at 2.99 Å", "from_the_defect_Å": 3.69, "in_the_perfect_film": "O at 2.14, 2.19, 2.21, 2.23, 2.29 and 2.29 Å; nearest metal Zn at 3.16 Å", "moved_from_there_Å": 0.97, "s_electrons_gained_in_r²SCAN": 0.26, "in_the_perfect_film_in_r²SCAN": {"C_Q_MHz": 211, "η": 0.64}, "C_Q_MHz": {"r²SCAN": 301, "LAK": 299, "HSE06": 316}, "η": {"r²SCAN": 0.67, "LAK": 0.67, "HSE06": 0.67}}], "other_atoms_within_4_Å": {"columns": "the atom (and its neighbours), its distance from the defect in Å, C_Q in MHz in the perfect film in r²SCAN, the same here in r²SCAN, LAK and HSE06, and η here in r²SCAN", "rows": ["O 116 (In2Zn) 1.77 4.92 4.42 4.08 4.67 0.46", "Zn 69 (4 O) 2.11 23.4 34.6 35.3 35.5 0.89", "O 98 (In3) 2.40 5.77 5.79 5.36 6.07 0.55", "In 59 (6 O) 2.49 192 120 122 126 0.21", "In 13 (4 O) 2.54 310 -343 -341 -362 0.57", "In 43 (6 O) 2.55 240 317 316 332 0.34", "O 151 (In4Zn) 2.93 1.38 -0.93 -0.93 -0.87 0.77", "O 170 (In2Zn2) 3.10 -2.27 -2.35 -2.13 -2.59 0.87", "In 57 (6 O) 3.18 -164 -132 -130 -140 0.37", "O 109 (In3Zn) 3.19 -1.43 -1.85 -1.79 -1.91 0.52", "O 84 (In2Zn2) 3.38 -1.50 -2.27 -2.24 -2.45 0.76", "O 134 (In3) 3.39 3.45 3.03 2.87 3.12 0.60", "Zn 68 (5 O) 3.44 -18.5 -19.3 -19.7 -19.9 0.59", "O 125 (In4) 3.73 -1.81 1.25 1.18 1.32 0.30", "O 81 (In3Zn) 3.74 -3.00 -3.05 -2.85 -3.26 0.51", "In 5 (6 O) 3.76 -186 -189 -188 -199 0.36", "O 162 (In3Zn) 3.82 3.51 3.65 3.41 3.80 0.77"]}, "run_times": ["r²SCAN ground state, with core levels and field gradients, in VASP, 2 runs (174 to 175 atoms): 740 to 861 s each on 16 vCPUs (AMD EPYC, Intel Xeon).", "LAK ground state, with core levels and field gradients, in VASP (175 atoms): 920 s on 16 vCPUs (AMD EPYC).", "HSE06 ground state, with core levels and field gradients, in VASP (175 atoms): 3,106 s on 16 vCPUs (AMD EPYC)."]}